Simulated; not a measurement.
{"subject": "Diffusion of Ni in place of Cu, with one Cu vacancy, along the Σ5 (310)[001] symmetric tilt boundary of CuAl2 (θ phase)", "series": ["Vacancies, alone or with a guest, diffusing along the Σ5 (310)[001] symmetric tilt boundary of CuAl2 (θ phase), in which the moving element changes", "Diffusion of Ni in place of Cu, with one Cu vacancy, along grain boundaries of CuAl2 (θ phase), in which the boundary changes"], "method": "Plane-wave PAW r²SCAN, at a cutoff of 480 eV, with no spin–orbit coupling, zero-point energy, tunnelling or entropy. The periodic cell has 168 sites and one defect, 9.6 Å from its images. Its size is fixed, as are the atoms at its second boundary, 13.4 Å away. The perfect crystal's cell has 96 sites, and meshes that are about as dense. A learned potential proposed the defect's forms and the hops between them, some of several atoms at once, within about 4.5 Å of the boundary. An optimiser of ours then relaxed on r²SCAN's forces the forms that might be lowest, and the forms and saddles of the lowest routes, aiming at 0.03 eV/Å, on 4 k-points and with a Gaussian smearing of 0.25 eV. It passed by those of the host's hops that the potential, corrected by the case's DFT results, put about 0.3 eV or more under their route's top. Hops in which atoms pass from site to site in a ring round the cell, or that take an antisite about half its width from the rest of the defect, were left out. Each relaxed hop was traced from end to end, in steps that move no atom by more than about 1 Å, so a short one may have no points but its ends and its top. No frequencies were calculated. Each energy is a single point on 23 k-points, with a search for lower electronic states, extrapolated from a smearing of 0.15 eV. There the program solves a few k-points and interpolates to the rest, and the search's trials take a coarser mesh. The other methods are such single points on r²SCAN's deciding structures, on 23 k-points, scaled to their own volume of CuAl2: PBEsol (360 eV, lengths × 1.0011) and RPBE (360 eV, lengths × 1.0199). Lengths, charges and moments are r²SCAN's. A route is a chain of hops that carries Ni on without end, at least partly along the named direction, and its migration barrier is its highest point over that defect's lowest form. A guest and its vacancy or extra atom travel together, within about half the cell's width, so routes on which they part are left out. Of the host's atoms only Cu was sent from site to site, so forms and routes with antisites weren't sought, though any that turned up count. They could raise or lower the barrier. Each migration barrier counts from the lowest state in its own cell, so where the boundary binds the mover it can have a higher one than the crystal and still carry more.", "known_errors": "In random cases without a gap, a second search, twice as hard and on another potential, changed the easiest direction's value by 0.03 eV on average (2% of the mean value), and by over 0.1 eV in 4 of 32, and the other direction's by 0.02 eV on average (1% of the mean value), and by over 0.1 eV in 3 of 32. In tests, mostly of metals' grain boundaries, a new search in a cell of about twice the area changed the easiest direction's value by 0.15 eV on average (8% of the mean value), and by over 0.1 eV in 7 of 12, and the other direction's by 0.13 eV on average (6% of the mean value), and by over 0.1 eV in 3 of 11. One ordered boundary or interface at 0 K isn't a real one, which is more disordered and has many routes. ", "lab_check": "Too few measurements could be compared to pass or fail our migration barriers in conducting compounds. The mean error of r²SCAN was 1.56 eV for 3 loosely measured activation energies of guests in films of TiN (205% of their size, with all of ours too high). Such measurements disagree widely, and a film may have open gaps between its grains.", "clean_boundary": {"method": "r²SCAN", "crystal": "θ phase", "sigma": 5, "disorientation_deg": 36.87, "energy_J_m2": 0.273, "excess_volume_A": 0.07, "work_of_separation_J_m2": 2.49, "roomiest_hole_radius_A": 1.96, "roomiest_hole_radius_in_the_bulk_A": 1.85, "repeat_in_coincidence_cells": 1, "found_by": "A search of 829 trials on interatomic potentials, ranked by the learned PET-MAD, varied the grains' slide, the boundary's number of atoms and its repeat, at the crystal's composition. r²SCAN relaxed the lowest candidates, and this is the lowest of those that ended soundly, or the simplest that ties with it."}, "doubts": ["At the boundary a lone Cu vacancy's lowest route passes through antisites in r²SCAN. Those weren't sought systematically beside the guest, so the guest's barrier may be too high, and its values don't compare with that vacancy's.", "Some of these results are doubtful; see the notes after them."], "in_the_perfect_crystal": [{"defect": "Ni in place of Cu, with one Cu vacancy", "searched": {"PET-MAD": {"starts": 111, "forms": 57, "paths": 219}, "r²SCAN": {"forms": 12, "paths": 5, "further_tops_looked_at": 1}}, "forms": [{"form": "A", "Ni": {"neighbours_A": {"Cu": [2.42, 2.42], "Al": [2.5, 2.5, 2.5, 2.5, 2.51, 2.51, 2.51, 2.51]}, "next_atom_beyond_those_A": 4.23, "Voronoi_volume_A3": 11.6, "from_the_nearest_Cu_site_A": 0.0, "Bader_charge_e": -2.88, "moment_muB": 0.0}, "emptiest_Cu_site_before_it_was_emptied": {"neighbours_A": {"Cu": [2.4, 2.4], "Al": [2.56, 2.56, 2.56, 2.56, 2.56, 2.56, 2.56, 2.56]}, "next_atom_beyond_those_A": 4.24, "Voronoi_volume_A3": 12.1}, "nearest_atom_to_that_site_now_A": 2.33, "Ni_to_that_A": 6.0, "over_the_lowest_form_eV": {"r²SCAN": 0.0}}, {"form": "B", "Ni": {"neighbours_A": {"Cu": [2.42, 2.42], "Al": [2.5, 2.5, 2.5, 2.5, 2.51, 2.51, 2.51, 2.51]}, "next_atom_beyond_those_A": 4.24, "Voronoi_volume_A3": 11.6, "from_the_nearest_Cu_site_A": 0.0, "Bader_charge_e": -2.87, "moment_muB": 0.0}, "emptiest_Cu_site_before_it_was_emptied": {"neighbours_A": {"Cu": [2.4, 2.4], "Al": [2.56, 2.56, 2.56, 2.56, 2.56, 2.56, 2.56, 2.56]}, "next_atom_beyond_those_A": 4.24, "Voronoi_volume_A3": 12.1}, "nearest_atom_to_that_site_now_A": 2.33, "Ni_to_that_A": 7.68, "over_the_lowest_form_eV": {"r²SCAN": 0.01}}, {"form": "C", "Ni": {"neighbours_A": {"Al": [2.44, 2.44, 2.44, 2.44, 2.5, 2.5, 2.5, 2.5], "Cu": [2.46]}, "next_atom_beyond_those_A": 4.19, "Voronoi_volume_A3": 12.1, "from_the_nearest_Cu_site_A": 0.03, "Bader_charge_e": -3.43, "moment_muB": 0.0}, "emptiest_Cu_site_before_it_was_emptied": {"neighbours_A": {"Cu": [2.4, 2.4], "Al": [2.56, 2.56, 2.56, 2.56, 2.56, 2.56, 2.56, 2.56]}, "next_atom_beyond_those_A": 4.24, "Voronoi_volume_A3": 12.1}, "nearest_atom_to_that_site_now_A": 2.32, "Ni_to_that_A": 2.37, "over_the_lowest_form_eV": {"r²SCAN": 0.02}}, {"form": "D", "Ni": {"neighbours_A": {"Cu": [2.42, 2.42], "Al": [2.5, 2.5, 2.5, 2.5, 2.51, 2.51, 2.51, 2.52]}, "next_atom_beyond_those_A": 4.22, "Voronoi_volume_A3": 11.6, "from_the_nearest_Cu_site_A": 0.02, "Bader_charge_e": -2.87, "moment_muB": 0.0}, "emptiest_Cu_site_before_it_was_emptied": {"neighbours_A": {"Cu": [2.4, 2.4], "Al": [2.56, 2.56, 2.56, 2.56, 2.56, 2.56, 2.56, 2.56]}, "next_atom_beyond_those_A": 4.24, "Voronoi_volume_A3": 12.1}, "nearest_atom_to_that_site_now_A": 2.32, "Ni_to_that_A": 4.22, "over_the_lowest_form_eV": {"r²SCAN": 0.02}}, {"form": "E", "Ni": {"neighbours_A": {"Cu": [2.4, 2.41], "Al": [2.45, 2.45, 2.46, 2.47, 2.48, 2.48, 2.51]}, "next_atom_beyond_those_A": 4.16, "Voronoi_volume_A3": 12.6, "from_the_nearest_Cu_site_A": 0.1, "Bader_charge_e": -2.68, "moment_muB": -0.0}, "antisites": ["Al on Cu, 2.6 Å from the empty site"], "element_of_the_empty_site": "Al", "emptiest_Cu_site_before_it_was_emptied": {"neighbours_A": {"Cu": [2.4, 2.4], "Al": [2.56, 2.56, 2.56, 2.56, 2.56, 2.56, 2.56, 2.56]}, "next_atom_beyond_those_A": 4.24, "Voronoi_volume_A3": 12.1}, "nearest_atom_to_that_site_now_A": 0.22, "Ni_to_that_A": 4.95, "host_atoms_well_off_their_sites": 1, "over_the_lowest_form_eV": {"r²SCAN": 0.94}}, {"form": "F", "Ni": {"neighbours_A": {"Al": [2.41, 2.41, 2.42, 2.44, 2.46, 2.47, 2.5], "Cu": [2.42, 2.48]}, "next_atom_beyond_those_A": 4.15, "Voronoi_volume_A3": 11.7, "from_the_nearest_Cu_site_A": 0.1, "Bader_charge_e": -3.11, "moment_muB": 0.0}, "antisites": ["Al on Cu, 4.2 Å from the empty site", "Cu on Al, 2.6 Å from the empty site"], "element_of_the_empty_site": "Cu", "emptiest_Cu_site_before_it_was_emptied": {"neighbours_A": {"Cu": [2.4, 2.4], "Al": [2.56, 2.56, 2.56, 2.56, 2.56, 2.56, 2.56, 2.56]}, "next_atom_beyond_those_A": 4.24, "Voronoi_volume_A3": 12.1}, "nearest_atom_to_that_site_now_A": 0.14, "Ni_to_that_A": 4.95, "host_atoms_well_off_their_sites": 2, "over_the_lowest_form_eV": {"r²SCAN": 1.24}}], "main_hops": [{"hop": 1, "between_forms": ["C", "C"], "atoms_that_move_A": [["Ni", 2.34]], "Ni_at_the_top": {"neighbours_A": {"Al": [2.38, 2.38, 2.39, 2.39]}, "next_atom_beyond_those_A": 3.08, "Voronoi_volume_A3": 15.0, "Bader_charge_e": -1.95, "moment_muB": -0.0}, "top_over_its_two_ends_eV": {"r²SCAN": [1.28, 1.28]}, "top_over_the_lowest_form_eV": {"r²SCAN": 1.31}}, {"hop": 2, "between_forms": ["F", "E"], "atoms_that_move_A": [["Cu", 2.25]], "Cu_at_the_top": {"neighbours_A": {"Ni": [2.41], "Al": [2.45, 2.45, 2.57, 2.59, 2.7], "Cu": [2.85]}, "next_atom_beyond_those_A": 3.23, "Voronoi_volume_A3": 16.2, "moment_muB": 0.0}, "top_over_its_two_ends_eV": {"r²SCAN": [0.28, 0.58]}, "top_over_the_lowest_form_eV": {"r²SCAN": 1.52}}], "lowest_route_in_any_direction": {"hops_in_a_repeat": 26, "repeat_A": 4.8, "highest_hop": 2, "migration_barrier_eV": {"r²SCAN": 1.52, "PBEsol": 1.51, "RPBE": 1.28}}}], "at_the_boundary": [{"defect": "Ni in place of Cu, with one Cu vacancy", "searched": {"PET-MAD": {"starts": 496, "forms": 357, "paths": 572}, "r²SCAN": {"forms": 53, "paths": 20, "further_tops_looked_at": 15}}, "forms": [{"form": "A", "Ni": {"height_A": 1.99, "neighbours_A": {"Al": [2.28, 2.43, 2.43, 2.46, 2.46, 2.49, 2.58, 2.59], "Cu": [2.39]}, "next_atom_beyond_those_A": 3.86, "Voronoi_volume_A3": 11.8, "from_the_nearest_Cu_site_A": 0.01, "Bader_charge_e": -3.66, "moment_muB": 0.0}, "emptiest_Cu_site_before_it_was_emptied": {"height_A": 1.99, "neighbours_A": {"Cu": [2.35, 2.45], "Al": [2.38, 2.52, 2.53, 2.54, 2.54, 2.56, 2.67, 2.83]}, "next_atom_beyond_those_A": 3.97, "Voronoi_volume_A3": 12.3}, "nearest_atom_to_that_site_now_A": 2.03, "Ni_to_that_A": 2.44, "over_the_lowest_form_eV": {"r²SCAN": 0.0}}, {"form": "B", "Ni": {"height_A": 1.99, "neighbours_A": {"Al": [2.34, 2.46, 2.46, 2.48, 2.48, 2.49, 2.6, 2.64], "Cu": [2.39, 2.46]}, "next_atom_beyond_those_A": 3.9, "Voronoi_volume_A3": 11.4, "from_the_nearest_Cu_site_A": 0.05, "Bader_charge_e": -3.04, "moment_muB": 0.0}, "emptiest_Cu_site_before_it_was_emptied": {"height_A": 1.99, "neighbours_A": {"Cu": [2.35, 2.45], "Al": [2.38, 2.52, 2.53, 2.54, 2.54, 2.56, 2.67, 2.83]}, "next_atom_beyond_those_A": 3.97, "Voronoi_volume_A3": 12.3}, "nearest_atom_to_that_site_now_A": 2.05, "Ni_to_that_A": 4.65, "over_the_lowest_form_eV": {"r²SCAN": 0.03}}, {"form": "C", "Ni": {"height_A": 3.76, "neighbours_A": {"Cu": [2.41, 2.43], "Al": [2.47, 2.49, 2.5, 2.51, 2.51, 2.52, 2.52, 2.53]}, "next_atom_beyond_those_A": 3.93, "Voronoi_volume_A3": 11.6, "from_the_nearest_Cu_site_A": 0.04, "Bader_charge_e": -2.85, "moment_muB": 0.0}, "emptiest_Cu_site_before_it_was_emptied": {"height_A": 1.99, "neighbours_A": {"Cu": [2.35, 2.45], "Al": [2.38, 2.52, 2.53, 2.54, 2.54, 2.56, 2.67, 2.83]}, "next_atom_beyond_those_A": 3.97, "Voronoi_volume_A3": 12.3}, "nearest_atom_to_that_site_now_A": 2.05, "Ni_to_that_A": 4.18, "over_the_lowest_form_eV": {"r²SCAN": 0.06}}, {"form": "D", "Ni": {"height_A": 0.0, "neighbours_A": {"Cu": [2.41, 2.43], "Al": [2.46, 2.47, 2.48, 2.5, 2.5, 2.52, 2.52, 2.56]}, "next_atom_beyond_those_A": 4.11, "Voronoi_volume_A3": 11.6, "from_the_nearest_Cu_site_A": 0.03, "Bader_charge_e": -2.94, "moment_muB": 0.0}, "emptiest_Cu_site_before_it_was_emptied": {"height_A": 1.99, "neighbours_A": {"Cu": [2.35, 2.45], "Al": [2.38, 2.52, 2.53, 2.54, 2.54, 2.56, 2.67, 2.83]}, "next_atom_beyond_those_A": 3.97, "Voronoi_volume_A3": 12.3}, "nearest_atom_to_that_site_now_A": 2.06, "Ni_to_that_A": 4.21, "over_the_lowest_form_eV": {"r²SCAN": 0.07}}, {"form": "E", "Ni": {"height_A": 0.0, "neighbours_A": {"Al": [2.3, 2.3, 2.37, 2.37, 2.49, 2.53], "Cu": [2.57, 2.57, 2.72, 2.81]}, "next_atom_beyond_those_A": 3.51, "Voronoi_volume_A3": 12.0, "from_the_nearest_Cu_site_A": 2.53, "moment_muB": 0.0}, "antisites": ["Al on Cu, 2.8 Å from the empty site", "Al on Cu, 2.8 Å from the empty site"], "atoms_between_sites": ["Ni"], "element_of_the_empty_site": "Al", "emptiest_Cu_site_before_it_was_emptied": {"height_A": 1.99, "neighbours_A": {"Cu": [2.35, 2.45], "Al": [2.38, 2.52, 2.53, 2.54, 2.54, 2.56, 2.67, 2.83]}, "next_atom_beyond_those_A": 3.97, "Voronoi_volume_A3": 12.3}, "nearest_atom_to_that_site_now_A": 0.38, "Ni_to_that_A": 2.54, "host_atoms_well_off_their_sites": 2, "over_the_lowest_form_eV": {"r²SCAN": 0.31}}, {"form": "F", "Ni": {"height_A": 1.96, "neighbours_A": {"Cu": [2.37, 2.42], "Al": [2.43, 2.45, 2.47, 2.47, 2.48, 2.5, 2.58]}, "next_atom_beyond_those_A": 3.87, "Voronoi_volume_A3": 12.3, "from_the_nearest_Cu_site_A": 0.07, "Bader_charge_e": -2.64, "moment_muB": 0.0}, "antisites": ["Al on Cu, 2.4 Å from the empty site"], "element_of_the_empty_site": "Al", "emptiest_Cu_site_before_it_was_emptied": {"height_A": 1.99, "neighbours_A": {"Cu": [2.35, 2.45], "Al": [2.38, 2.52, 2.53, 2.54, 2.54, 2.56, 2.67, 2.83]}, "next_atom_beyond_those_A": 3.97, "Voronoi_volume_A3": 12.3}, "nearest_atom_to_that_site_now_A": 0.45, "Ni_to_that_A": 4.61, "host_atoms_well_off_their_sites": 1, "over_the_lowest_form_eV": {"r²SCAN": 0.32}}, {"form": "G", "Ni": {"height_A": 0.01, "neighbours_A": {"Al": [2.29, 2.3, 2.37, 2.38, 2.51, 2.53], "Cu": [2.59, 2.59, 2.67, 2.7]}, "next_atom_beyond_those_A": 3.77, "Voronoi_volume_A3": 11.9, "from_the_nearest_Cu_site_A": 2.61, "moment_muB": 0.0}, "antisites": ["Al on Cu, 2.8 Å from the empty site", "Al on Cu, 4.4 Å from the empty site"], "atoms_between_sites": ["Ni"], "element_of_the_empty_site": "Al", "emptiest_Cu_site_before_it_was_emptied": {"height_A": 1.99, "neighbours_A": {"Cu": [2.35, 2.45], "Al": [2.38, 2.52, 2.53, 2.54, 2.54, 2.56, 2.67, 2.83]}, "next_atom_beyond_those_A": 3.97, "Voronoi_volume_A3": 12.3}, "nearest_atom_to_that_site_now_A": 0.34, "Ni_to_that_A": 2.61, "host_atoms_well_off_their_sites": 2, "over_the_lowest_form_eV": {"r²SCAN": 0.54}}, {"form": "H", "Ni": {"height_A": 1.59, "neighbours_A": {"Al": [2.33, 2.35, 2.39, 2.42, 2.5, 2.55, 2.71], "Cu": [2.55]}, "next_atom_beyond_those_A": 2.93, "Voronoi_volume_A3": 12.6, "from_the_nearest_Cu_site_A": 2.5, "moment_muB": 0.0}, "emptiest_Cu_site_before_it_was_emptied": {"height_A": 3.79, "neighbours_A": {"Cu": [2.39, 2.41], "Al": [2.52, 2.55, 2.56, 2.56, 2.56, 2.57, 2.57, 2.58]}, "next_atom_beyond_those_A": 3.99, "Voronoi_volume_A3": 12.2}, "nearest_atom_to_that_site_now_A": 2.25, "Ni_to_that_A": 2.92, "host_atoms_well_off_their_sites": 1, "over_the_lowest_form_eV": {"r²SCAN": 0.83}}], "main_hops": [{"hop": 1, "between_forms": ["G", "E"], "atoms_that_move_A": [["Al", 2.37], ["Cu", 2.37], ["Al", 2.3]], "Al_at_the_top": {"height_A": 0.62, "neighbours_A": {"Cu": [2.57, 2.57], "Al": [2.73, 2.76, 2.81, 2.96, 2.97, 3.04, 3.15], "Ni": [2.81]}, "next_atom_beyond_those_A": 3.23, "Voronoi_volume_A3": 18.1, "moment_muB": 0.0}, "top_over_its_two_ends_eV": {"r²SCAN": [0.94, 1.17]}, "top_over_the_lowest_form_eV": {"r²SCAN": 1.48}}, {"hop": 2, "between_forms": ["G", "F"], "atoms_that_move_A": [["Ni", 2.57], ["Al", 2.1]], "Ni_at_the_top": {"height_A": 0.7, "neighbours_A": {"Al": [2.36, 2.43, 2.47, 2.56, 2.63], "Cu": [2.37, 2.63, 2.79]}, "next_atom_beyond_those_A": 3.38, "Voronoi_volume_A3": 14.3, "Bader_charge_e": -1.37, "moment_muB": 0.0}, "top_over_its_two_ends_eV": {"r²SCAN": [0.97, 1.19]}, "top_over_the_lowest_form_eV": {"r²SCAN": 1.51}}, {"hop": 3, "between_forms": ["one that isn't listed", "one that isn't listed"], "atoms_that_move_A": [["Cu", 2.54], ["Al", 0.81]], "Cu_at_the_top": {"height_A": 0.05, "neighbours_A": {"Al": [2.3, 2.32, 2.32, 2.46, 2.57], "Cu": [2.53, 2.55, 2.58, 2.67]}, "next_atom_beyond_those_A": 3.57, "Voronoi_volume_A3": 13.0, "moment_muB": 0.0}, "top_over_the_lowest_form_eV": {"r²SCAN": 1.52}}, {"hop": 4, "between_forms": ["one that isn't listed", "one that isn't listed"], "atoms_that_move_A": [["Cu", 2.55], ["Al", 0.81]], "Cu_at_the_top": {"height_A": 0.05, "neighbours_A": {"Al": [2.3, 2.32, 2.33, 2.45, 2.55], "Cu": [2.53, 2.55, 2.57, 2.69]}, "next_atom_beyond_those_A": 3.64, "Voronoi_volume_A3": 13.0, "moment_muB": 0.0}, "top_over_the_lowest_form_eV": {"r²SCAN": 1.54}}, {"hop": 5, "between_forms": ["one that isn't listed", "C"], "atoms_that_move_A": [["Ni", 3.0]], "Ni_at_the_top": {"height_A": 3.67, "neighbours_A": {"Al": [2.21, 2.21, 2.31, 2.5, 2.51], "Cu": [2.58]}, "next_atom_beyond_those_A": 2.84, "Voronoi_volume_A3": 13.5, "moment_muB": 0.0}, "top_over_the_lowest_form_eV": {"r²SCAN": 2.31}}, {"hop": 6, "between_forms": ["H", "C"], "atoms_that_move_A": [["Ni", 2.88]], "Ni_at_the_top": {"height_A": 2.3, "neighbours_A": {"Al": [2.18, 2.21, 2.31, 2.52, 2.53, 2.71], "Cu": [2.52]}, "next_atom_beyond_those_A": 3.1, "Voronoi_volume_A3": 13.3, "moment_muB": 0.0}, "top_over_its_two_ends_eV": {"r²SCAN": [1.5, 2.27]}, "top_over_the_lowest_form_eV": {"r²SCAN": 2.33}}], "lowest_route_along_[001]": {"hops_in_a_repeat": 16, "repeat_A": {"[001]": 4.8, "[1-30]": 0.0}, "highest_hop": 4, "migration_barrier_eV": {"r²SCAN": 1.54, "PBEsol": 1.58, "RPBE": 1.3}}, "lowest_route_along_[1-30]": {"hops_in_a_repeat": 26, "repeat_A": {"[001]": 2.4, "[1-30]": 9.49}, "highest_hop": 6, "migration_barrier_eV": {"r²SCAN": 2.33, "PBEsol": 2.3, "RPBE": 2.01}}}], "result": {"in the perfect crystal": {"migration_barrier_eV": {"r²SCAN": 1.52, "PBEsol": 1.51, "RPBE": 1.28}}, "along [001]": {"migration_barrier_eV": {"r²SCAN": 1.54, "PBEsol": 1.58, "RPBE": 1.3}}, "along [1-30]": {"migration_barrier_eV": {"r²SCAN": 2.33, "PBEsol": 2.3, "RPBE": 2.01}}, "segregation_energy_eV_negative_if_bound": {"r²SCAN": -0.31, "PBEsol": -0.32, "RPBE": -0.33}, "easiest_top_over_the_lowest_state_in_the_perfect_crystal_eV": {"r²SCAN": 1.23, "PBEsol": 1.26, "RPBE": 0.97}, "easiest_direction_less_the_perfect_crystal_eV": {"r²SCAN": 0.02, "PBEsol": 0.07, "RPBE": 0.02}, "agreement": "In PBEsol the migration barrier is higher along the boundary. In r²SCAN and RPBE the difference is within 0.05 eV of zero. They span 0.05 eV, or 71% of the largest.", "with_the_segregation_energy_counted": {"about": "That difference plus the segregation energy is the change in the activation energy of the flux that this defect carries, while it's dilute and in equilibrium with the perfect crystal. A strongly bound one soon fills its sites, and then gains less. Another defect may carry more.", "easiest_direction_less_the_perfect_crystal_eV": {"r²SCAN": -0.29, "PBEsol": -0.25, "RPBE": -0.3}, "agreement": "The methods agree on the sign. In r²SCAN, PBEsol and RPBE that flux has a lower activation energy along the boundary. They span 0.05 eV, or 17% of the largest."}, "log10_rates": {"about": "The common logarithm of (kT/h) exp(−E/kT), per second, with that migration barrier as E. The prefactor is assumed, and entropies and correlation are left out, so it may be off by a few powers of ten. It's for a defect that is already there.", "at_100_C": {"easiest direction": {"r²SCAN": -7.9, "PBEsol": -8.4, "RPBE": -4.7, "spread": 3.7}, "perfect crystal": {"r²SCAN": -7.6, "PBEsol": -7.5, "RPBE": -4.4, "spread": 3.2}}, "at_400_C": {"easiest direction": {"r²SCAN": 1.6, "PBEsol": 1.3, "RPBE": 3.4, "spread": 2.1}, "perfect crystal": {"r²SCAN": 1.8, "PBEsol": 1.8, "RPBE": 3.6, "spread": 1.8}}}}, "structures": {"of": "Ni in place of Cu, with one Cu vacancy, at the boundary, relaxed in r²SCAN", "cell_A": [[9.5995, 0.0, 0.0], [-2.3999, 9.4891, 0.0], [0.0, 0.0, 26.7024]], "boundary_at_z_A": 13.35, "symbols": "Al Al Al Al Al Al Al Al Al Al Al Al Al Al Al Al Cu Cu Cu Cu Cu Cu Cu Cu Cu Cu Cu Cu Al Al Al Al Al Al Al Al Al Al Al Al Al Al Al Al Al Al Al Al Al Al Al Al Al Al Al Al Al Al Al Al Al Al Al Al Al Al Al Al Al Al Al Al Al Al Al Al Al Al Al Al Al Al Al Al Al Al Al Al Al Al Al Al Al Al Al Al Al Al Al Al Al Al Al Al Al Al Al Al Al Al Al Al Al Al Al Al Al Al Al Al Al Al Al Al Cu Cu Cu Cu Cu Cu Cu Cu Cu Cu Cu Cu Cu Cu Cu Cu Cu Cu Cu Cu Cu Cu Cu Cu Cu Cu Cu Cu Cu Cu Cu Cu Cu Cu Cu Cu Cu Cu Cu Cu Cu Cu Ni", "lowest_form_A": [[4.8, 6.38, 0.0], [4.8, 3.39, 0.0], [2.4, 5.23, 0.0], [2.4, 8.3, 0.0], [4.8, 8.8, 1.51], [2.4, 2.55, 1.64], [2.4, 2.55, 25.06], [4.8, 8.8, 25.19], [9.6, 6.38, 0.0], [9.6, 3.39, 0.0], [7.2, 5.23, 0.0], [7.2, 8.3, 0.0], [9.6, 8.8, 1.51], [7.2, 2.55, 1.64], [7.2, 2.55, 25.06], [9.6, 8.8, 25.19], [1.2, 1.06, 0.0], [3.6, 1.06, 0.0], [5.97, 4.74, 1.99], [3.63, 4.74, 1.99], [3.63, 4.74, 24.72], [5.97, 4.74, 24.72], [6.0, 1.06, 0.0], [8.4, 1.06, 0.0], [10.77, 4.74, 1.99], [8.43, 4.74, 1.99], [8.43, 4.74, 24.72], [10.77, 4.74, 24.72], [4.8, 0.73, 2.25], [2.41, 6.95, 2.28], [4.8, 3.12, 3.53], [4.8, 6.3, 3.63], [2.41, 1.31, 4.09], [2.41, 4.5, 4.22], [2.41, 6.94, 5.4], [4.81, 0.6, 5.47], [4.81, 5.09, 6.02], [4.81, 8.29, 6.08], [2.42, 1.2, 7.32], [2.4, 4.4, 7.38], [2.42, 8.89, 7.9], [4.82, 2.58, 7.99], [4.85, 5.0, 9.2], [4.81, 8.17, 9.32], [2.39, 3.22, 9.79], [2.39, 6.33, 9.88], [4.86, 2.55, 11.06], [2.38, 8.76, 11.09], [4.86, 6.88, 11.72], [2.38, 0.7, 11.84], [2.18, 3.21, 13.2], [2.36, 6.08, 13.26], [4.77, 4.1, 13.35], [4.8, 1.18, 13.34], [2.37, 0.73, 14.82], [4.75, 6.92, 14.98], [2.37, 8.76, 15.58], [4.77, 2.53, 15.64], [2.35, 6.34, 16.83], [2.34, 3.2, 16.93], [4.78, 8.18, 17.41], [4.75, 4.98, 17.55], [4.78, 2.55, 18.72], [2.37, 8.89, 18.8], [2.38, 4.4, 19.33], [2.38, 1.2, 19.39], [4.78, 8.28, 20.64], [4.77, 5.08, 20.68], [4.79, 0.59, 21.22], [2.38, 6.93, 21.3], [2.4, 4.5, 22.48], [2.39, 1.31, 22.62], [4.8, 6.3, 23.07], [4.79, 3.12, 23.17], [2.4, 6.95, 24.42], [4.8, 0.72, 24.45], [9.6, 0.73, 2.25], [7.21, 6.95, 2.28], [9.61, 3.12, 3.53], [9.6, 6.3, 3.63], [7.22, 1.31, 4.09], [7.21, 4.5, 4.22], [7.21, 6.94, 5.4], [9.61, 0.59, 5.49], [9.62, 5.08, 6.03], [9.61, 8.28, 6.07], [7.22, 1.21, 7.32], [7.21, 4.42, 7.36], [7.21, 8.89, 7.92], [9.62, 2.57, 8.0], [9.62, 5.0, 9.26], [9.61, 8.19, 9.27], [7.22, 3.22, 9.77], [7.23, 6.3, 9.88], [9.61, 2.65, 11.09], [7.19, 8.73, 11.1], [9.63, 6.88, 11.66], [7.18, 0.67, 11.83], [7.21, 3.06, 13.45], [7.11, 6.13, 13.4], [9.38, 4.55, 13.12], [9.56, 1.16, 13.3], [7.19, 0.64, 14.87], [9.6, 6.94, 14.97], [7.2, 8.76, 15.57], [9.56, 2.53, 15.54], [7.16, 6.36, 16.84], [7.18, 3.17, 16.94], [9.57, 8.18, 17.41], [9.56, 4.99, 17.51], [9.58, 2.56, 18.7], [7.18, 8.89, 18.8], [7.18, 4.4, 19.33], [7.18, 1.19, 19.39], [9.58, 8.28, 20.63], [9.58, 5.08, 20.68], [9.59, 0.59, 21.22], [7.18, 6.93, 21.31], [7.2, 4.5, 22.48], [7.19, 1.31, 22.62], [9.6, 6.3, 23.07], [9.59, 3.12, 23.17], [7.2, 6.95, 24.42], [9.6, 0.73, 24.45], [6.0, 8.56, 3.8], [3.61, 8.56, 3.8], [1.22, 2.83, 5.74], [3.61, 2.84, 5.76], [3.61, 6.65, 7.65], [6.01, 6.66, 7.65], [3.6, 0.95, 9.57], [1.21, 0.92, 9.58], [3.61, 4.73, 11.38], [5.98, 8.43, 13.35], [3.57, 8.4, 13.33], [1.16, 4.72, 15.22], [3.52, 4.73, 15.29], [1.18, 0.93, 17.11], [3.56, 0.92, 17.12], [5.97, 6.65, 19.07], [3.57, 6.65, 19.06], [3.59, 2.83, 20.95], [1.19, 2.83, 20.95], [3.6, 8.56, 22.9], [5.99, 8.56, 22.91], [10.8, 8.56, 3.8], [8.41, 8.56, 3.8], [6.01, 2.84, 5.74], [8.41, 2.84, 5.76], [8.42, 6.64, 7.66], [10.81, 6.66, 7.63], [8.41, 0.96, 9.6], [6.01, 0.91, 9.56], [6.18, 4.7, 11.46], [10.78, 8.46, 13.33], [8.39, 8.41, 13.32], [5.96, 4.74, 15.34], [8.33, 4.73, 15.28], [5.98, 0.92, 17.13], [8.37, 0.92, 17.13], [10.77, 6.64, 19.06], [8.37, 6.65, 19.06], [8.39, 2.83, 20.95], [5.99, 2.83, 20.96], [8.4, 8.56, 22.9], [10.79, 8.56, 22.9], [1.22, 4.75, 11.36]], "top_of_the_easiest_route_A": [[4.8, 6.38, 0.0], [4.8, 3.39, 0.0], [2.4, 5.23, 0.0], [2.4, 8.3, 0.0], [4.8, 8.8, 1.51], [2.4, 2.55, 1.64], [2.4, 2.55, 25.06], [4.8, 8.8, 25.19], [9.6, 6.38, 0.0], [9.6, 3.39, 0.0], [7.2, 5.23, 0.0], [7.2, 8.3, 0.0], [9.6, 8.8, 1.51], [7.2, 2.55, 1.64], [7.2, 2.55, 25.06], [9.6, 8.8, 25.19], [1.2, 1.06, 0.0], [3.6, 1.06, 0.0], [5.97, 4.74, 1.99], [3.63, 4.74, 1.99], [3.63, 4.74, 24.72], [5.97, 4.74, 24.72], [6.0, 1.06, 0.0], [8.4, 1.06, 0.0], [10.77, 4.74, 1.99], [8.43, 4.74, 1.99], [8.43, 4.74, 24.72], [10.77, 4.74, 24.72], [4.8, 0.73, 2.24], [2.41, 6.94, 2.28], [4.81, 3.11, 3.52], [4.81, 6.3, 3.63], [2.42, 1.3, 4.07], [2.41, 4.49, 4.22], [2.42, 6.93, 5.38], [4.82, 0.6, 5.46], [4.83, 5.07, 6.02], [4.82, 8.27, 6.07], [2.45, 1.19, 7.28], [2.42, 4.39, 7.37], [2.46, 8.89, 7.87], [4.85, 2.58, 7.99], [4.82, 4.97, 9.26], [4.81, 8.13, 9.32], [2.46, 3.22, 9.78], [2.41, 6.28, 9.88], [4.8, 2.58, 11.15], [2.36, 8.72, 11.08], [4.8, 6.81, 11.7], [2.36, 0.63, 11.8], [2.27, 3.16, 13.15], [2.46, 6.09, 13.21], [4.65, 4.47, 13.35], [4.66, 1.08, 13.37], [2.32, 0.71, 14.86], [4.62, 6.88, 15.0], [2.31, 8.74, 15.62], [4.63, 2.57, 15.61], [2.3, 6.31, 16.87], [2.26, 3.24, 16.97], [4.73, 8.16, 17.39], [4.67, 5.0, 17.53], [4.74, 2.58, 18.72], [2.36, 8.9, 18.83], [2.36, 4.43, 19.37], [2.34, 1.24, 19.4], [4.76, 8.3, 20.65], [4.76, 5.09, 20.69], [4.78, 0.6, 21.24], [2.37, 6.94, 21.33], [2.39, 4.5, 22.49], [2.38, 1.32, 22.62], [4.79, 6.31, 23.08], [4.79, 3.12, 23.18], [2.39, 6.95, 24.43], [4.8, 0.73, 24.46], [9.6, 0.73, 2.25], [7.2, 6.95, 2.27], [9.61, 3.12, 3.53], [9.61, 6.3, 3.62], [7.22, 1.3, 4.08], [7.21, 4.49, 4.22], [7.2, 6.92, 5.39], [9.62, 0.58, 5.46], [9.62, 5.06, 6.0], [9.62, 8.26, 6.04], [7.22, 1.19, 7.31], [7.21, 4.38, 7.38], [7.19, 8.86, 7.86], [9.62, 2.53, 7.97], [9.61, 4.98, 9.18], [9.65, 8.27, 9.03], [7.27, 3.18, 9.81], [7.23, 6.24, 9.86], [9.73, 2.44, 10.93], [7.15, 8.7, 11.09], [9.54, 7.05, 11.33], [7.13, 0.64, 11.85], [6.7, 2.9, 13.73], [7.07, 6.11, 13.44], [8.87, 3.86, 12.87], [9.54, 1.14, 13.31], [7.12, 0.53, 14.91], [9.49, 7.11, 15.41], [7.15, 8.76, 15.6], [9.56, 2.61, 15.54], [7.11, 6.34, 16.86], [7.16, 3.19, 16.87], [9.52, 8.34, 17.69], [9.51, 5.01, 17.48], [9.53, 2.58, 18.7], [7.09, 8.91, 18.82], [7.16, 4.4, 19.29], [7.14, 1.2, 19.39], [9.56, 8.3, 20.66], [9.54, 5.08, 20.7], [9.57, 0.61, 21.24], [7.15, 6.94, 21.32], [7.18, 4.5, 22.48], [7.17, 1.32, 22.61], [9.59, 6.31, 23.08], [9.58, 3.12, 23.17], [7.19, 6.95, 24.43], [9.6, 0.74, 24.46], [6.0, 8.56, 3.8], [3.62, 8.56, 3.79], [1.23, 2.82, 5.74], [3.62, 2.84, 5.74], [3.62, 6.64, 7.64], [6.01, 6.62, 7.66], [3.63, 0.95, 9.55], [1.24, 0.88, 9.49], [1.08, 4.73, 11.46], [5.94, 8.41, 13.35], [3.53, 8.4, 13.33], [0.01, 6.0, 13.4], [3.27, 4.69, 15.28], [1.12, 0.99, 17.12], [3.53, 0.96, 17.16], [5.93, 6.66, 19.08], [3.54, 6.67, 19.08], [3.57, 2.84, 20.97], [1.16, 2.85, 20.96], [3.59, 8.56, 22.91], [5.98, 8.57, 22.91], [10.81, 8.56, 3.79], [8.41, 8.56, 3.78], [6.02, 2.82, 5.74], [8.42, 2.82, 5.75], [8.41, 6.62, 7.6], [10.83, 6.62, 7.6], [8.4, 0.88, 9.57], [6.01, 0.92, 9.59], [6.24, 4.64, 11.51], [10.72, 8.31, 13.37], [8.35, 8.37, 13.33], [5.9, 4.74, 15.37], [8.38, 4.76, 15.22], [5.93, 0.93, 17.14], [8.33, 0.93, 17.11], [10.74, 6.64, 19.1], [8.32, 6.66, 19.1], [8.36, 2.84, 20.95], [5.97, 2.85, 20.95], [8.39, 8.57, 22.91], [10.78, 8.57, 22.91], [3.56, 4.7, 11.35]]}, "notes_on_the_results": {"doubts": ["For Ni in place of Cu, with one Cu vacancy, at the boundary: its route along [001] passes a form with an atom on another element's site, and such routes weren't sought systematically.", "For Ni in place of Cu, with one Cu vacancy, at the boundary: its route along [1-30] passes a form with an atom on another element's site, and such routes weren't sought systematically.", "For Ni in place of Cu, with one Cu vacancy, in the perfect crystal: its route in any direction passes a form with an atom on another element's site, and such routes weren't sought systematically."]}, "run_times": ["search for forms and paths on the learned potential PET-MAD (167 atoms): 11,766 s on 16 vCPUs (AMD EPYC 9755).", "r²SCAN relaxations of forms, paths and saddles in the DFT code, 28 runs (167 atoms): 20 to 152 s each on one H100.", "force constants on the learned potential PET-MAD, from which DFT's optimiser starts, 26 runs (167 atoms): 44 to 282 s each on 8 vCPUs (AMD EPYC 9755).", "search for forms and paths on the learned potential PET-MAD, 12 runs (95 to 167 atoms): 3 to 2,276 s each on 8 vCPUs (AMD EPYC, AMD EPYC 9755).", "r²SCAN single point, with a search for lower electronic states, in the DFT code, 23 runs (95 to 168 atoms): 18 to 44 s each on one H100.", "PBEsol stresses of the perfect crystal, for its lattice, in the DFT code (6 atoms): 51 s on 16 vCPUs (AMD EPYC).", "PBEsol single point, with a search for lower electronic states, in the DFT code, 10 runs (95 to 168 atoms): 15 to 45 s each on one H100.", "RPBE stresses of the perfect crystal, for its lattice, in the DFT code (6 atoms): 49 s on 16 vCPUs (AMD EPYC).", "RPBE single point, with a search for lower electronic states, in the DFT code, 10 runs (95 to 168 atoms): 15 to 34 s each on one H100.", "r²SCAN relaxations of forms, paths and saddles in the DFT code, 16 runs (95 atoms): 243 to 928 s each on 8 vCPUs (AMD EPYC 9755).", "r²SCAN single point, with a search for lower electronic states, in the DFT code (96 atoms): 284 s on 8 vCPUs (AMD EPYC).", "PBEsol single point, with a search for lower electronic states, in the DFT code (96 atoms): 120 s on 8 vCPUs (AMD EPYC).", "RPBE single point, with a search for lower electronic states, in the DFT code (96 atoms): 129 s on 8 vCPUs (AMD EPYC)."]}